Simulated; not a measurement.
{"material": "amorphous SiO₂/largely crystalline HfO₂ with an oxide layer of 75% U and 25% Al", "family": "dipole layers between amorphous silica and largely crystalline hafnia", "design": {"dopant": "U", "codopant": "Al", "share": 25}, "added_cations_1e14_per_cm2": {"Al": 1.81, "U": 5.44}, "method": "Learned potentials made this structure. NEP89 quenched the two films, and PET-MAD relaxed them, and then, with every mass set to 25 u, melted the middle of the stack at 5000 K, held it at 3200 K for 4.5 ps, cooled it to 1400 K in 9 ps and then to 100 K, and relaxed it. r²SCAN at 500 eV (PAW, Γ point, dipole correction) then relaxed it for up to 12 steps, towards 0.12 eV/Å. Atoms tagged 0 stayed where the potentials put them, and those tagged 2 moved as one body. The undoped stacks' and crystalline oxides' values were calculated beforehand in the DFT code, with the same PAW files. A threshold shift is the vacuum step of a blank, which is the same stack with a layer of HfO₂, less this stack's.", "check_against_measurements": "This method missed its check: for six elements, differences between mean shifts were 0.32 V off, where 0.25 was allowed and predicting no change gives 0.44. That supports a large change's direction, and not its size. The other quantities are unchecked. Measured with Al alone, in other stacks: +40 mV for each 10¹⁴/cm² (Suarez-Segovia et al., IEEE Electron Device Letters), and +0.12 V for 0.56 nm of its oxide (Zheng et al., IEEE Transactions on Electron Devices, 2022). No measured shift was compared for U.", "limits": "There is no silicon channel, gate metal or fixed charge, and the layer was put at the interface by hand. The potentials have no explicit long-range electrostatics. PET-MAD's energies favour large dipoles more than r²SCAN's do, so it probably exaggerates differences between layers. The slab's free faces can set its gap. The melt's height is fixed by an assumed volume for each oxide, which the added thickness mostly repeats.", "note": "This is one small glass. Its step scatters from glass to glass by 0.6 to 1.2 V, depending on the layer, so only the mean of many is a prediction. A state's shares are as the DFT code divides it among the atoms, and another division would give other shares.", "zero_of_the_shifts": "The blank only adds HfO₂ to HfO₂, which should shift nothing, yet its vacuum step lies 0.26 ± 0.05 V from that of the stack with no layer, for an unknown cause. So the zero of these shifts is unsure by about that much, and those from the blank were mostly more negative than the measured ones. This layer's mean shift is negative from the blank and positive from the stack with no layer, so the calculation doesn't show which way it moves a threshold.", "threshold_shift_of_all_cells_V": {"mean": -0.113, "standard_error": 0.063, "cells": 118, "mean_from_the_stack_with_no_layer": 0.161}, "r2SCAN": {"vacuum_step_hafnia_less_silica_eV": -1.342, "slab_gap_eV": 1.45, "highest_filled_state_shares": {"Si": 0.0, "O": 0.95, "Hf": 0.05, "U": 0.0, "Al": 0.0}, "lowest_empty_state_shares": {"Si": 0.0, "O": 0.11, "Hf": 0.0, "U": 0.88, "Al": 0.0}, "threshold_shift_V": -0.575, "largest_force_left_eV_per_angstrom": 1.516, "dopants": {"Al": {"effective_coordination_number": 4.42, "oxygen_bond_angstrom": 1.8, "share_of_its_oxygens_on_Si": 0.33, "share_of_its_oxygens_on_Hf": 0.67}, "U": {"effective_coordination_number": 4.16, "oxygen_bond_angstrom": 1.99, "share_of_its_oxygens_on_Si": 0.3, "share_of_its_oxygens_on_Hf": 0.37}}, "Si_O_Si_bridges": 39, "oxygens_on_one_Si": 18, "O_O_bonds": 0}, "structure_from_the_learned_potentials": {"cell_angstrom": [10.5, 10.5, 30.0], "elements": "Si Si O O Si O Si O O O O O Si O O O Si O O O O Si O O Si O O O O O Si O O O O O O Si O O Si O O O Si O O O O O O Si O Si O O O Si O Si Si O Si Si Si Si Si O Si O Si O O O O Hf O Hf O O Hf O O Hf Hf Hf O Hf Hf O Hf O O O O O O O O Hf Hf O O O Hf Hf O Hf O O O O O Hf O O Hf Hf O O O Hf O O O O O Hf O O O Hf Hf O O O O Hf Hf Hf O O O O U O O U O O O Al O O O O O O O U O U U O O O O O O O U O Al", "tags": "11101100101010010100111100111001100011101110011100100000011110100000011022212222111112112111122221212221221222112112221111211121112221221121212111111111111111111111111111111", "positions_angstrom": [[7.904, 6.672, 15.838], [7.085, 5.021, 13.298], [9.518, 7.655, 10.132], [8.092, 8.083, 7.91], [0.14, 2.632, 9.283], [8.98, 7.712, 12.643], [3.524, 4.917, 7.935], [3.116, 3.634, 6.991], [8.246, 9.736, 11.082], [4.098, 6.416, 5.443], [3.119, 5.62, 14.469], [0.769, 2.7, 6.014], [1.104, 9.828, 13.918], [2.774, 8.664, 6.413], [2.64, 6.227, 7.576], [7.615, 1.684, 9.883], [5.498, 5.743, 6.076], [10.402, 3.823, 10.405], [1.29, 6.825, 5.488], [4.812, 10.078, 6.007], [0.99, 0.093, 12.47], [4.28, 5.176, 10.627], [5.562, 5.72, 13.23], [2.826, 0.812, 10.662], [6.309, 0.128, 6.202], [5.06, 5.32, 7.582], [3.755, 3.746, 18.802], [3.736, 4.52, 11.986], [3.345, 4.556, 9.477], [6.863, 2.955, 7.645], [2.055, 2.389, 6.97], [5.024, 1.748, 9.275], [4.312, 3.467, 14.372], [10.346, 6.828, 7.829], [1.585, 2.335, 8.528], [8.13, 5.674, 8.923], [1.07, 8.202, 13.783], [1.409, 1.191, 11.366], [5.888, 2.104, 12.042], [6.619, 6.899, 6.019], [10.424, 3.666, 14.858], [1.549, 2.7, 11.989], [7.057, 7.286, 10.8], [3.594, 10.123, 8.442], [2.75, 7.057, 6.182], [7.82, 5.074, 11.804], [5.843, 4.896, 10.213], [6.414, 9.029, 12.858], [6.418, 1.572, 5.442], [9.166, 7.465, 5.588], [0.161, 1.298, 10.265], [3.431, 10.082, 6.836], [10.021, 4.987, 6.077], [7.791, 7.989, 6.302], [2.642, 0.963, 6.472], [6.151, 4.342, 5.468], [6.517, 0.387, 7.787], [4.143, 4.845, 13.522], [7.884, 5.957, 14.342], [4.118, 0.458, 9.755], [0.41, 3.89, 11.996], [9.66, 3.036, 7.997], [7.25, 5.641, 10.368], [9.029, 7.041, 8.749], [10.364, 6.546, 6.218], [6.956, 3.012, 6.012], [6.589, 1.735, 8.672], [8.534, 3.008, 5.615], [9.867, 3.431, 6.423], [6.98, 3.552, 13.874], [8.464, 8.142, 11.266], [7.341, 9.453, 5.749], [6.31, 7.361, 24.552], [8.702, 9.11, 22.544], [3.502, 0.36, 24.499], [5.888, 3.728, 18.335], [5.981, 2.111, 22.741], [10.119, 0.357, 23.03], [6.309, 0.361, 24.552], [3.452, 9.112, 22.542], [9.886, 9.33, 16.627], [1.012, 0.042, 17.29], [10.084, 5.729, 18.953], [3.667, 2.112, 20.235], [6.29, 7.45, 18.452], [7.453, 9.11, 24.129], [1.762, 1.967, 20.294], [8.76, 2.252, 20.274], [4.868, 7.361, 23.025], [1.79, 9.06, 20.103], [0.979, 0.413, 19.341], [3.112, 0.334, 18.873], [10.081, 1.894, 18.748], [5.981, 5.61, 22.74], [3.452, 2.112, 22.542], [1.06, 0.357, 24.555], [3.452, 5.614, 22.543], [2.445, 10.329, 14.683], [8.75, 3.861, 24.504], [8.734, 5.524, 20.397], [2.205, 5.608, 24.13], [6.309, 3.862, 24.553], [0.73, 9.109, 22.742], [8.526, 0.352, 16.873], [7.454, 5.61, 24.13], [2.205, 2.108, 24.13], [7.671, 8.999, 18.341], [7.454, 2.109, 24.13], [1.06, 3.858, 24.558], [3.5, 3.86, 24.498], [5.349, 1.838, 18.889], [4.613, 7.391, 20.877], [8.702, 2.112, 22.545], [0.761, 7.437, 19.245], [5.153, 9.042, 18.801], [3.502, 7.361, 24.501], [10.117, 7.358, 23.03], [4.868, 3.861, 23.026], [2.374, 6.381, 19.542], [4.957, 0.634, 13.953], [7.438, 4.07, 19.902], [3.932, 5.52, 20.273], [0.73, 5.608, 22.743], [9.81, 3.824, 20.949], [7.557, 7.243, 20.079], [5.616, 0.174, 16.579], [0.729, 2.109, 22.745], [3.75, 9.192, 20.342], [7.709, 2.296, 18.333], [4.674, 3.773, 21.009], [1.061, 7.358, 24.555], [2.206, 9.107, 24.129], [10.117, 3.858, 23.031], [9.97, 7.436, 20.901], [8.751, 7.361, 24.504], [8.751, 0.359, 24.502], [4.606, 0.369, 20.966], [8.664, 9.086, 20.339], [4.869, 0.362, 23.027], [10.338, 6.747, 13.69], [5.98, 9.111, 22.739], [9.918, 0.379, 20.896], [8.702, 5.612, 22.545], [10.365, 10.147, 14.899], [2.979, 4.173, 16.201], [3.46, 1.857, 16.455], [9.97, 3.424, 13.302], [7.066, 0.759, 11.762], [1.486, 3.242, 15.107], [7.487, 0.362, 20.125], [0.378, 7.479, 17.24], [10.309, 5.745, 17.1], [3.329, 8.564, 12.578], [10.413, 5.303, 15.202], [9.496, 2.953, 15.952], [4.722, 4.755, 16.722], [4.177, 6.795, 10.689], [9.0, 7.832, 15.483], [3.151, 8.691, 16.894], [5.903, 1.913, 14.778], [8.502, 5.689, 16.977], [6.603, 0.301, 18.261], [4.978, 8.194, 12.009], [0.643, 5.445, 12.374], [1.443, 4.87, 17.206], [5.512, 5.682, 18.986], [10.046, 9.243, 18.913], [5.145, 10.058, 10.682], [6.522, 7.22, 16.483], [7.609, 0.887, 13.639], [3.155, 10.473, 16.642], [6.352, 2.865, 16.384], [9.119, 1.956, 17.263]]}, "structure_after_r2SCAN": {"cell_angstrom": [10.5, 10.5, 30.0], "elements": "Si Si O O Si O Si O O O O O Si O O O Si O O O O Si O O Si O O O O O Si O O O O O O Si O O Si O O O Si O O O O O O Si O Si O O O Si O Si Si O Si Si Si Si Si O Si O Si O O O O Hf O Hf O O Hf O O Hf Hf Hf O Hf Hf O Hf O O O O O O O O Hf Hf O O O Hf Hf O Hf O O O O O Hf O O Hf Hf O O O Hf O O O O O Hf O O O Hf Hf O O O O Hf Hf Hf O O O O U O O U O O O Al O O O O O O O U O U U O O O O O O O U O Al", "tags": "11101100101010010100111100111001100011101110011100100000011110100000011022212222111112112111122221212221221222112112221111211121112221221121212111111111111111111111111111111", "positions_angstrom": [[8.245, 6.674, 15.637], [7.398, 4.909, 13.237], [9.588, 7.679, 10.103], [8.092, 8.083, 7.91], [0.149, 2.658, 9.271], [9.085, 7.78, 12.628], [3.524, 4.917, 7.935], [3.116, 3.634, 6.991], [8.156, 9.648, 11.028], [4.098, 6.416, 5.443], [3.604, 5.544, 14.665], [0.769, 2.7, 6.014], [1.339, 9.809, 13.824], [2.774, 8.664, 6.413], [2.64, 6.227, 7.576], [7.619, 1.649, 9.889], [5.498, 5.743, 6.076], [10.457, 3.868, 10.373], [1.29, 6.825, 5.488], [4.812, 10.078, 6.007], [1.102, 0.217, 12.49], [4.37, 5.28, 10.64], [5.904, 5.565, 13.267], [2.853, 0.861, 10.616], [6.309, 0.128, 6.202], [5.06, 5.32, 7.582], [4.203, 3.676, 18.639], [3.826, 4.747, 12.059], [3.409, 4.642, 9.514], [6.863, 2.955, 7.645], [2.055, 2.389, 6.97], [5.038, 1.775, 9.277], [4.649, 3.32, 14.17], [10.346, 6.828, 7.829], [1.585, 2.335, 8.528], [8.13, 5.674, 8.923], [1.264, 8.195, 13.588], [1.462, 1.262, 11.323], [6.025, 2.053, 12.128], [6.619, 6.899, 6.019], [10.89, 3.728, 14.806], [1.716, 2.786, 11.854], [7.159, 7.192, 10.806], [3.594, 10.123, 8.442], [2.75, 7.057, 6.182], [8.034, 4.95, 11.722], [5.902, 4.848, 10.284], [6.149, 8.774, 12.779], [6.418, 1.572, 5.442], [9.166, 7.465, 5.588], [0.166, 1.343, 10.286], [3.431, 10.082, 6.836], [10.021, 4.987, 6.077], [7.791, 7.989, 6.302], [2.642, 0.963, 6.472], [6.151, 4.342, 5.468], [6.517, 0.387, 7.787], [4.472, 4.798, 13.534], [8.319, 5.833, 14.222], [4.112, 0.497, 9.71], [0.577, 3.958, 11.91], [9.66, 3.036, 7.997], [7.312, 5.61, 10.379], [9.029, 7.041, 8.749], [10.364, 6.546, 6.218], [6.956, 3.012, 6.012], [6.589, 1.735, 8.672], [8.534, 3.008, 5.615], [9.867, 3.431, 6.423], [7.372, 3.442, 13.87], [8.479, 8.058, 11.216], [7.341, 9.453, 5.749], [7.023, 7.252, 24.361], [9.415, 9.001, 22.354], [4.215, 0.252, 24.309], [6.569, 3.614, 18.217], [6.694, 2.002, 22.55], [10.832, 0.248, 22.839], [7.022, 0.253, 24.361], [4.166, 9.003, 22.352], [10.259, 9.228, 16.595], [1.608, -0.153, 17.097], [10.628, 5.653, 18.746], [4.318, 1.996, 20.068], [7.006, 7.282, 18.164], [8.167, 9.001, 23.939], [2.428, 1.767, 20.128], [9.517, 2.072, 20.153], [5.581, 7.252, 22.834], [2.46, 8.919, 19.878], [1.644, 0.26, 19.131], [3.78, 0.169, 18.618], [10.764, 1.76, 18.556], [6.694, 5.501, 22.549], [4.165, 2.003, 22.352], [1.773, 0.249, 24.365], [4.165, 5.505, 22.352], [2.84, 10.024, 14.434], [9.463, 3.753, 24.313], [9.349, 5.431, 20.246], [2.918, 5.499, 23.939], [7.022, 3.753, 24.363], [1.443, 9.001, 22.551], [9.036, 0.412, 16.792], [8.168, 5.501, 23.94], [2.918, 2.0, 23.939], [8.37, 8.84, 17.872], [8.167, 2.001, 23.94], [1.773, 3.75, 24.367], [4.214, 3.752, 24.308], [5.952, 1.76, 18.705], [5.256, 7.271, 20.707], [9.415, 2.003, 22.355], [1.388, 7.326, 19.036], [5.92, 8.883, 18.666], [4.215, 7.252, 24.31], [10.831, 7.25, 22.84], [5.582, 3.753, 22.835], [2.993, 6.275, 19.335], [5.173, 0.553, 14.046], [7.984, 4.16, 19.719], [4.553, 5.425, 20.092], [1.443, 5.5, 22.553], [10.465, 3.723, 20.74], [8.218, 7.198, 19.878], [6.155, 0.044, 16.437], [1.442, 2.0, 22.554], [4.426, 9.064, 20.146], [8.361, 2.252, 18.391], [5.367, 3.671, 20.769], [1.775, 7.25, 24.364], [2.92, 8.999, 23.938], [10.831, 3.75, 22.84], [10.663, 7.32, 20.721], [9.464, 7.252, 24.314], [9.464, 0.25, 24.312], [5.276, 0.245, 20.757], [9.3, 8.931, 20.217], [5.582, 0.253, 22.836], [10.48, 6.795, 13.576], [6.693, 9.003, 22.549], [10.593, 0.301, 20.72], [9.415, 5.504, 22.354], [10.703, 10.144, 14.893], [3.459, 4.066, 16.308], [3.964, 1.767, 16.27], [10.276, 3.486, 13.306], [7.064, 0.635, 11.691], [1.933, 3.265, 15.018], [8.134, 0.143, 19.906], [0.849, 7.424, 17.058], [10.688, 5.732, 16.933], [2.782, 8.729, 11.576], [10.808, 5.37, 15.115], [10.003, 3.132, 15.998], [5.346, 4.368, 16.503], [4.401, 6.892, 10.704], [9.387, 7.792, 15.318], [3.76, 8.56, 16.702], [6.226, 1.896, 14.75], [8.793, 5.85, 16.947], [7.204, 0.173, 18.069], [4.455, 8.502, 12.12], [0.817, 5.515, 12.245], [1.885, 4.836, 17.087], [6.031, 5.612, 18.7], [10.657, 9.15, 18.791], [5.133, 10.11, 10.689], [6.824, 7.206, 16.155], [7.726, 0.727, 13.539], [3.691, 10.337, 16.394], [7.074, 2.59, 16.388], [9.664, 1.985, 17.187]]}, "run_times": ["melt and quench of 2 cells with the learned potential PET-MAD, 64 runs (173 atoms): 2,999 to 6,741 s each on 4 vCPUs (AMD EPYC, Intel Xeon).", "r²SCAN relaxation, 126 runs (173 atoms): 633 to 6,068 s each on 16 vCPUs (AMD EPYC, Intel Xeon).", "HSE06 single point, 4 runs (173 atoms): 687 to 966 s each on 16 vCPUs (AMD EPYC, Intel Xeon)."]}